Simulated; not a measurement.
{"formula": "K5LiO2S", "space_group": "P4/mmm", "property": "band gap", "method": {"name": "HSE06, without phonons or spin–orbit coupling, but for the values that name the coupling", "program": "dft", "known_error": "In our tests on 150 semiconductors to which it gave 1 to 4 eV, HSE06 missed the measured gap by 0.3 eV on average, and was up to about 1 eV too narrow in ionic ones."}, "values": {"band_gap_eV": 2.52, "gap_type": "indirect, but nearly direct", "valence_top_at": "Z", "conduction_bottom_at": "Γ", "least_direct_gap_eV": 2.54, "least_direct_gap_at": "Γ", "band_gap_with_spin_orbit_eV": 2.51}, "structure": {"cell": {"a": 5.103, "c": 8.929}, "sites": [["K", "1a", 0, 0, 0], ["K", "4i", 0, 0.5, 0.2403], ["Li", "1b", 0, 0, 0.5], ["O", "2g", 0, 0, 0.3024], ["S", "1c", 0.5, 0.5, 0]], "relaxed_in": "r²SCAN+rVV10", "starting_structure": "a calculated one, made by putting other elements into a structure from the Materials Project or the Crystallography Open Database and relaxing it with the learned potential PET-OMat"}, "ground_state": {"method": "r²SCAN+rVV10", "program": "dft", "energy_above_hull_meV_per_atom": 39, "band_gap_eV": 1.51, "magnetic_order": "none"}, "notes_on_the_results": {"notes": ["The gap with spin–orbit coupling is HSE06's, less the 0.01 eV that the coupling takes from the gap in r²SCAN on this structure."]}, "run_times": {"this_property": ["HSE06 single point with band energies (9 atoms, 75 k-points, bands at 4 k-points): 17 s on 16 vCPUs (Intel Xeon).", "r²SCAN single point, 2 runs (9 atoms): 10 s (75 k-points) and 12 s (150 k-points) on 4 vCPUs (Intel Xeon).", "r²SCAN single point with band energies, 2 runs (9 atoms, 75 k-points): 11 s (bands at 12 k-points) and 18 s (bands at 46 k-points) on 4 vCPUs (Intel Xeon).", "r²SCAN+SOC single point with band energies (9 atoms, 75 k-points, with a search for the band edges over many further k-points): 7 s on 16 vCPUs (Intel Xeon).", "Together these used 9.8 vCPU-minutes.", "Of these, the runs added for a study of the band edges with spin–orbit coupling (methods run: r²SCAN, r²SCAN+SOC) used 5.3 vCPU-minutes.", "A calculation may also rest on runs that weren't added for it."]}}